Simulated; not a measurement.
{"formula": "CaZrCu2", "space_group": "P4/mmm", "property": "orbital make-up of the electronic states", "method": {"name": "r²SCAN, with Löwdin's projections of the states", "program": "our DFT code", "known_error": "In our tests on 61 crystals, our DFT code and VASP agreed within 0.05 eV on a centre and 1 point on a share nine times in ten, but another choice of orbitals often changes a share by 10 to 60% of itself, and typically moves a centre by 0.1 eV, or by 0.3 for an early metal's d and 0.7 for a metal's p."}, "notes": ["Our DFT code projects the states on free atoms' orbitals, made orthogonal by Löwdin's method, and our own script averages over energy, so counts and shares are approximate.", "A shell's centre is the mean energy of the middle 80% of its filled states, over all its element's atoms, and its marks are the means around their 10% and 90% points. Its count includes its share of the bonds, so a formally empty shell has one too.", "Energies are from the Fermi level, and states are counted down to −12 eV, or −17 for Zr 4d. A shell may have gaps between its marks, so its centre is a mean and needn't be a level. Weight in a distant band can pull a mark far out, and the centre too.", "Densities of states are of both spins, and are converged to about 5%, except beside narrow peaks and in dips. Those at the Fermi level are averaged over about 0.1 eV, so beside a steep edge they take in its tail.", "The rest of the states lies in shells that aren't named, such as most elements' outer s, or in no orbital, as between the atoms. Most metals' empty p shells aren't projected on, so their neighbours' counts and shares take in part of that weight.", "The empty d shell of Ca is projected on for the shares, and not for the counts.", "The d shell of Ca is wide enough to take in part of the neighbours' states, so its weight at the Fermi level can be too high."], "caution": "The crystal's structure or ground state is in some doubt; see the notes after the results.", "values": {"filled_shells": {"Zr 4d": {"electrons_per_atom": 3.4, "centre_eV": -2.08, "lower_mark_eV": -4.3, "upper_mark_eV": -0.2}, "Cu 3d": {"electrons_per_atom": 9.7, "centre_eV": -3.25, "lower_mark_eV": -3.9, "upper_mark_eV": -2.7}}, "states_at_the_fermi_level_per_eV_per_atom": 0.68, "mean_states_per_eV_per_atom_in_ranges_from_the_fermi_level": {"−1.5 to 0 eV": 0.59, "−0.3 to 0 eV": 0.79, "0 to 0.3 eV": 0.63, "0 to 1.5 eV": 0.67}, "shares_at_the_fermi_level_percent": {"Zr 4d": 41, "Ca 3d": 22, "Cu 3d": 9, "the rest": 27}, "states_at_the_fermi_level_per_eV_per_atom_of_its_element": {"Ca 3d": 0.61, "Zr 4d": 1.12, "Cu 3d": 0.13}}, "structure": {"cell": {"a": 3.363, "c": 6.919}, "sites": [["Ca", "1a", 0, 0, 0], ["Zr", "1b", 0, 0, 0.5], ["Cu", "2h", 0.5, 0.5, 0.2993]], "relaxed_in": "r²SCAN", "starting_structure": "a calculated one from the Alexandria database"}, "ground_state": {"method": "r²SCAN", "program": "our DFT code", "energy_above_hull_meV_per_atom": 77, "magnetic_order": "antiferromagnetic", "kind_of_order_is_decided_in_this_method": false}, "notes_on_the_results": {"notes": ["Within 1.5 eV of the Fermi level the density of states, per eV and atom and averaged over about 0.1 eV, is highest (0.99) at +1.00 eV. Within 1.5 eV of the Fermi level it is lowest (0.27) at the lower end of that range.", "The remaining notes are on the crystal's structure and ground state.", "The magnetic order is undecided, since the lowest states are too close to rank with confidence. DFT often gives a metal weak moments that the real one lacks, so this one's may not be real."]}, "run_times": {"this_property": ["Our DFT code, r²SCAN single point with density of states, 2 runs (8 atoms, 363 k-points, 2,000-point k-mesh for the density of states, spin-polarised): 17 to 22 s each on 16 vCPUs (AMD EPYC).", "Of these, the runs added for the analysis of the shells (methods run: r²SCAN) used 5.9 vCPU-minutes.", "Of these, the runs added for the analysis of the Fermi level (methods run: r²SCAN) used 4.5 vCPU-minutes.", "A calculation may also rest on runs that weren't added for it."]}}